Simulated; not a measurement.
{"formula": "Ba2AlS4", "space_group": "P2_1/m", "property": "band gap", "method": {"name": "HSE06, without phonons or spin–orbit coupling", "program": "dft", "known_error": "In our tests HSE06 closed several narrow gaps, of up to 0.3 eV, and an optical one of 0.75 eV. A zero can also be false where the real crystal has a lower symmetry."}, "notes": ["The calculation keeps the crystal's symmetry, so it could miss a gap that needs orbitals or charges to order, or atoms to pair."], "caution": "The crystal's structure or ground state is in some doubt; see the notes after the results.", "values": {"band_gap_eV": 0.0}, "structure": {"cell": {"a": 7.075, "b": 6.011, "c": 9.165, "beta": 108.3}, "sites": [["Ba", "2e", 0.2019, 0.25, 0.4279], ["Ba", "2e", 0.2801, 0.25, 0.9488], ["Al", "2e", 0.74, 0.25, 0.8014], ["S", "2e", 0.8778, 0.25, 0.0542], ["S", "2e", 0.9282, 0.25, 0.6466], ["S", "4f", 0.494, 0.5112, 0.7262]], "relaxed_in": "r²SCAN+rVV10", "starting_structure": "a guess, made by putting other elements into a known structure and scaling its cell"}, "ground_state": {"method": "r²SCAN+rVV10", "program": "dft", "energy_above_hull_meV_per_atom": 90, "band_gap_eV": 0.0, "magnetic_order": "none"}, "notes_on_the_results": {"notes": ["The remaining notes are on the crystal's structure and ground state.", "The crystal lies 90 meV per atom above another structure of this formula, one built by analogy with a form of Ba₂InS₄, in space group P-1."]}, "run_times": {"this_property": ["HSE06 single point with band energies (14 atoms, 50 k-points, bands at 10 k-points): 25 s on 16 vCPUs (AMD EPYC)."]}}